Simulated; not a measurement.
{"formula": "La2Pd2Zn15", "space_group": "R-3m", "property": "relaxed structure and formation energy", "method": {"name": "r²SCAN", "program": "dft", "known_error": "On alloys and other crystals with few anions or none in our tests, it missed measured formation enthalpies by 0.05 eV per atom and volumes by 1.5% on average. Its competing phases and elements may have used any of our builds. Put on one zero, their energies agreed within 0.13 meV per atom in nine of ten, but about one magnetic run in fifty ended in another state."}, "notes": ["A learned potential took the relaxation's first steps, and DFT finished it. No distortion of lower symmetry was looked for, except any that an order of spins or orbitals brings, so the crystal may be unstable against one.", "The hull is built from a list of measured and predicted phases of these elements, in the same method. Most of those were relaxed by a learned potential and then loosely by DFT, which in a few left the potential's cell as it was.", "In our tests the cohesive energies of 22 transition metals missed by 0.4 eV per atom on average, and a compound carries its elements' errors in proportion.", "The states at the Fermi level are averaged over about 0.1 eV.", "A label such as Zn1 counts that element's sites, in the structure's order.", "The formation energy is relative to double hcp La, fcc Pd (ferromagnetic in r²SCAN, unlike the real metal; the moments lower that metal by about 10 meV per Pd atom) and hcp Zn.", "Our list of phases has no other structure of this formula, so none was compared."], "structure": {"cell": {"a": 9.037, "c": 13.166}, "sites": [["La", "6c", 0, 0, 0.339], ["Pd", "6c", 0, 0, 0.1091], ["Zn", "9d", 0.5, 0, 0.5], ["Zn", "18f", 0.282, 0, 0], ["Zn", "18h", 0.1658, 0.8342, 0.4891]], "relaxed_in": "r²SCAN", "before_relaxation": {"source": "a calculated one from the Alexandria database", "space_group": "R-3m", "cell": {"a": 9.122, "c": 13.365}, "sites": [["La", "6c", 0, 0, 0.3389], ["Pd", "6c", 0, 0, 0.109], ["Zn", "9d", 0.5, 0, 0.5], ["Zn", "18f", 0.2832, 0, 0], ["Zn", "18h", 0.1657, 0.8343, 0.4867]]}}, "values": {"formation_energy_eV_per_atom": -0.384, "energy_above_hull_meV_per_atom": 7, "cohesive_energy_eV_per_atom": 2.39, "band_gap_eV": 0.0, "states_at_fermi_level_per_eV_per_atom": 0.35, "unenhanced_sommerfeld_coefficient_mJ_per_K2_per_mol_of_atoms": 0.83, "density_g_per_cm3": 7.87, "volume_Å3_per_atom": 16.34, "magnetic_order": "none", "dimensions_of_bonding": 3, "is_polar": false, "nearest_neighbours_Å": {"Zn–Zn": 2.55, "Pd–Zn": 2.72, "La–Pd": 3.03}, "neighbours": {"La": "1 Pd at 3.03 Å and 18 Zn at 3.26 to 3.46 Å", "Pd": "12 Zn (3 at 2.72, 3 at 2.77 and 6 at 2.93 Å), 1 Pd at 2.87 Å and 1 La at 3.03 Å", "Zn1": "8 Zn (4 at 2.57 and 4 at 2.62 Å), 2 Pd at 2.72 Å and 2 La at 3.46 Å [icosahedron]", "Zn2": "8 Zn at 2.55 to 2.84 Å, 2 Pd at 2.93 Å and 2 La at 3.27 Å [distorted icosahedron]", "Zn3": "8 Zn at 2.61 to 2.84 Å, 1 Pd at 2.77 Å and 3 La (1 at 3.26, 1 at 3.38 and 1 at 3.44 Å) [distorted icosahedron]"}, "lowest_mixture_of_other_formulas": [{"formula": "LaPd2Zn9", "space_group": "I4_1/amd", "share_of_atoms": 0.491, "formation_energy_eV_per_atom": -0.424, "structure_is_from": "Alexandria"}, {"formula": "La3Zn22", "space_group": "I4_1/amd", "share_of_atoms": 0.439, "formation_energy_eV_per_atom": -0.314, "structure_is_from": "the Materials Project"}, {"formula": "LaPd2Zn3", "space_group": "P6/mmm", "share_of_atoms": 0.07, "formation_energy_eV_per_atom": -0.64, "structure_is_by_analogy": true}], "energy_above_that_mixture_meV_per_atom": 7}, "notes_on_the_results": {"notes": ["The relaxed crystal is itself among the listed phases, one from Alexandria.", "No lower state came from starting with parallel spins."]}, "run_times": {"relaxation_and_ground_state": ["The learned potential PET-MAD, first guess at the structure, which DFT may not use (19 atoms): 14 s on 4 vCPUs (AMD EPYC).", "r²SCAN single point, 2 runs (19 atoms): 16 s (5×5×5 k-mesh, light settings) and 25 s (32 k-points, spin-polarised) on 4 vCPUs (Intel Xeon).", "r²SCAN single point, 3 runs (19 atoms): from 7 s (5×5×5 k-mesh, spin-polarised, light settings) to 12 s (400 k-points) on 16 vCPUs (AMD EPYC), summing to 27 s.", "r²SCAN relaxation (19 atoms, 112 k-points, 5 steps): 9 s on 16 vCPUs (AMD EPYC).", "r²SCAN single point with band energies (19 atoms, 175 k-points, bands at 98 k-points): 20 s on 16 vCPUs (Intel Xeon).", "Together these used 19 vCPU-minutes."]}}